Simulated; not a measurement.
{"formula": "VCr3Al2C2", "space_group": "P3m1", "property": "Bader charges", "method": {"name": "r²SCAN, with Bader's analysis of the density", "program": "our DFT code", "known_error": "In our tests on over 100 crystals, our DFT code's and VASP's mean charges of an element differed by 0.01 e in the median, and by about 0.3 e at most, in perchlorates, where our DFT code's match a calculation with all the electrons."}, "notes": ["Sites are numbered by element in the order of the structure's list, and are given only where an element's atoms differ by 0.05 e or more.", "A Bader charge is not an oxidation state: in a salt it's usually smaller, and in an alloy it also counts how the atoms share the space.", "Our own script averages the atoms' charges, and gives any maximum of the density on a bond between two like atoms of a non-metal or metalloid to those atoms.", "Electrons between the atoms, as in an electride, count as an atom's unless the density has a maximum there.", "The remaining notes are on the crystal's structure and ground state.", "r²SCAN puts the magnetic metals Cr, Fe and Co too low in energy beside many of their compounds, so one that has been made can seem unstable, most of all where that element is among its competing phases.", "r²SCAN can give a metal moments that are too large, or that the real one lacks, and can choose the wrong order."], "caution": "The crystal's structure or ground state is in some doubt; see the notes after the results.", "structure": {"cell": {"a": 2.863, "c": 12.908}, "sites": [["V", "1a", 0, 0, 0], ["Cr", "1a", 0, 0, 0.3313], ["Cr", "1b", "1/3", "2/3", 0.5006], ["Cr", "1b", "1/3", "2/3", 0.8268], ["Al", "1a", 0, 0, 0.6627], ["Al", "1b", "1/3", "2/3", 0.1673], ["C", "1c", "2/3", "1/3", 0.4157], ["C", "1c", "2/3", "1/3", 0.9124]], "relaxed_in": "r²SCAN", "starting_structure": "a calculated one, made by putting other elements into a structure from the Materials Project or the Crystallography Open Database and relaxing it with the learned potential PET-OMat"}, "values": {"mean_charges_e": {"V": 0.99, "Cr": 0.62, "Al": 0.15, "C": -1.58}, "charges_of_unlike_sites_e": {"Al1": 0.28, "Al2": 0.02, "C1": -1.52, "C2": -1.64}, "mean_basin_volumes_Å3": {"V": 10.2, "Cr": 11.1, "Al": 14.4, "C": 9.7}}, "ground_state": {"method": "r²SCAN", "program": "our DFT code", "energy_above_hull_meV_per_atom": 48, "magnetic_order": "antiferromagnetic"}, "notes_on_the_results": {"notes": ["The remaining notes are on the crystal's structure and ground state.", "In its magnetic order, a distortion strains the crystal by up to 0.3% and shifts atoms by up to 0.04 Å, which is averaged out in the structure that is given."]}, "run_times": {"this_property": ["Our DFT code, r²SCAN single point with Bader charges (16 atoms, 648 k-points, spin-polarised): 1.9 min on 16 vCPUs (AMD EPYC)."]}}